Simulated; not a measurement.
{"formula": "Ba2P2O7", "space_group": "P1", "property": "effective masses", "method": {"name": "r²SCAN without spin–orbit coupling or phonons, as the bare bands' conductivity masses, averaged over each edge's carriers at 300 K", "program": "The DFT code and BoltzTraP2 26.3.1", "known_error": "We have no test on bands as narrow as its holes', whose masses depend strongly on the functional, and whose real carriers often hop as small polarons, while in our tests the electrons' masses of 12 semiconductors were 8% off HSE06's."}, "notes": ["A carrier's mass is the harmonic mean over directions.", "The distance to the next band is the least at one k-point, among the states within 0.1 eV of the edge.", "Values are capped at 50 mₑ. A heavier mass is only rough, and the interpolation's noise can make it far too light.", "Coordinates of k are in the reciprocal axes of the conventional cell.", "The remaining notes are on the crystal's structure and ground state.", "The gap in r²SCAN is typically 20 to 30% too narrow, by our tests."], "values": {"electron_mass_mₑ": 0.95, "electron_masses_by_direction_mₑ": {"at 16° from [011]": 0.72, "at 13° from [11−1]": 0.85, "at 27° from [1−11]": 1.7}, "electron_density_of_states_mass_mₑ": 1.3, "effective_density_of_conduction_states_at_300_K_per_cm3": 3.6e+19, "conduction_bottom_at": "Γ", "distance_to_the_next_conduction_band_eV": 0.34, "hole_mass_mₑ": 11, "hole_masses_by_direction_mₑ": {"at 11° from a": 5.7, "at 12° from b": 11, "at 4° from the normal to the ab plane": "over 50"}, "hole_density_of_states_mass_mₑ": 11, "effective_density_of_valence_states_at_300_K_per_cm3": 8.6e+20, "valence_top_at": "zone-boundary point k = (0.5, 0, −0.5)", "distance_to_the_next_valence_band_eV": 0.06}, "structure": {"cell": {"a": 4.7, "b": 5.655, "c": 6.744, "alpha": 107.01, "beta": 101.47, "gamma": 88.69}, "sites": [["Ba", "1a", 0, 0, 0], ["Ba", "1a", 0.3112, 0.5883, 0.4224], ["P", "1a", 0.5888, 0.4824, 0.9283], ["P", "1a", 0.7268, 0.1093, 0.4977], ["O", "1a", 0.4238, 0.0293, 0.3662], ["O", "1a", 0.4167, 0.3156, 0.0035], ["O", "1a", 0.4263, 0.6891, 0.8565], ["O", "1a", 0.6922, 0.3106, 0.719], ["O", "1a", 0.8785, 0.8964, 0.5662], ["O", "1a", 0.8897, 0.2551, 0.3979], ["O", "1a", 0.8712, 0.5797, 0.0849]], "relaxed_in": "r²SCAN", "starting_structure": "a calculated one from the Open Quantum Materials Database"}, "ground_state": {"method": "r²SCAN", "program": "dft", "energy_above_hull_meV_per_atom": 66, "magnetic_order": "none"}, "notes_on_the_results": {"notes": ["Holes, whose edge lies at the zone-boundary point k = (0.5, 0, −0.5): 5.66 mₑ at 11° from a, 11.1 at 12° from b and 52 at 4° from the normal to the ab plane, with a harmonic mean of 10.5. Their density-of-states mass, with all bands and valleys, is 10.5 mₑ. At the edge's own wavevector, the next band lies 0.21 eV lower. Among the states within 0.1 eV of the edge, that vertical distance falls to about 0.06 eV.", "The remaining notes are on the crystal's structure and ground state.", "The crystal lies 66 meV per atom above another structure of this formula, a measured one (COD 2228584) in space group Pnma."]}, "run_times": {"this_property": ["r²SCAN single point with band energies, 5 runs (11 atoms, 60 k-points): from 9 s (bands at 170 k-points) to 13 s (bands at 320 k-points) on 16 vCPUs (AMD EPYC), summing to 54 s.", "BoltzTraP2, band interpolation and Boltzmann transport (11 atoms, 6 bands, 699 irreducible k-points): 14 s on 4 vCPUs (AMD EPYC).", "Together these used 15 vCPU-minutes."]}}